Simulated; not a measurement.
{"material": "amorphous SiO₂/largely crystalline HfO₂ with an oxide layer of 75% Tc and 25% Na", "family": "dipole layers between amorphous silica and largely crystalline hafnia", "design": {"dopant": "Na", "codopant": "Tc", "share": 75}, "added_cations_1e14_per_cm2": {"Na": 1.81, "Tc": 5.44}, "method": "Learned potentials made this structure. NEP89 quenched the two films, and PET-MAD relaxed them, and then, with every mass set to 25 u, melted the middle of the stack at 5000 K, held it at 3200 K for 4.5 ps, cooled it to 1400 K in 9 ps and then to 100 K, and relaxed it. r²SCAN at 500 eV (PAW, Γ point, dipole correction) then relaxed it for up to 12 steps, towards 0.12 eV/Å. Atoms tagged 0 stayed where the potentials put them, and those tagged 2 moved as one body. The undoped stacks' and crystalline oxides' values were calculated beforehand in the DFT code, with the same PAW files. A threshold shift is the vacuum step of a blank, which is the same stack with a layer of HfO₂, less this stack's. In trials with Tc alone, no chain of bonds joined the silica to the hafnia in 8 of 11 cells. The shift of such a cell is that of two separate faces with the oxide between them, and not of a bonded gate stack.", "check_against_measurements": "This method missed its check: for six elements, differences between mean shifts were 0.32 V off, where 0.25 was allowed and predicting no change gives 0.44. That supports a large change's direction, and not its size. The other quantities are unchecked. No measured shift was compared for Na. No measured shift was compared for Tc.", "limits": "There is no silicon channel, gate metal or fixed charge, and the layer was put at the interface by hand. The potentials have no explicit long-range electrostatics. PET-MAD's energies favour large dipoles more than r²SCAN's do, so it probably exaggerates differences between layers. The slab's free faces can set its gap. The melt's height is fixed by an assumed volume for each oxide, which the added thickness mostly repeats.", "note": "This is one small glass. Its step scatters from glass to glass by 0.6 to 1.2 V, depending on the layer, so only the mean of many is a prediction. A state's shares are as the DFT code divides it among the atoms, and another division would give other shares.", "zero_of_the_shifts": "The blank only adds HfO₂ to HfO₂, which should shift nothing, yet its vacuum step lies 0.26 ± 0.05 V from that of the stack with no layer, for an unknown cause. So the zero of these shifts is unsure by about that much, and those from the blank were mostly more negative than the measured ones.", "left_out_of_the_mean_because": "the gap was under 0.2 eV", "r2SCAN": {"vacuum_step_hafnia_less_silica_eV": -0.773, "slab_gap_eV": 0.019, "highest_filled_state_shares": {"O": 0.34, "Si": 0.0, "Hf": 0.04, "Tc": 0.62, "Na": 0.0}, "lowest_empty_state_shares": {"O": 0.37, "Si": 0.0, "Hf": 0.04, "Tc": 0.59, "Na": 0.0}, "threshold_shift_V": -0.203, "largest_force_left_eV_per_angstrom": 0.171, "dopants": {"Na": {"effective_coordination_number": 4.68, "oxygen_bond_angstrom": 2.409, "share_of_its_oxygens_on_Si": 0.09, "share_of_its_oxygens_on_Hf": 0.45}, "Tc": {"effective_coordination_number": 4.34, "oxygen_bond_angstrom": 1.771, "share_of_its_oxygens_on_Si": 0.0, "share_of_its_oxygens_on_Hf": 0.54}}, "Si_O_Si_bridges": 48, "oxygens_on_one_Si": 0, "O_O_bonds": 1}, "structure_from_the_learned_potentials": {"cell_angstrom": [10.5, 10.5, 32.0], "elements": "O O O O O O Si O Si Si Si O O O O O Si Si Si O O O O O O Si Si Si O O O Si O O O O Si O O O O Si O O O O Si Si O O Si Si O O Si O O O O O Si Si Si Si O O O Si O O O Si O O Hf O O Hf O Hf O O O Hf O Hf O O O O Hf O Hf Hf Hf Hf O O O O O O Hf O O O Hf O Hf O O O O Hf O O Hf Hf O O O Hf O O Hf O Hf O O O Hf Hf O O O Hf Hf O O O O Hf O O O O Tc O Na O O Tc O O Tc Na O Tc Tc O O O O O O O O O O O O O O Tc", "tags": "101110011011010001010010011000100001011110010000100011110011111001010101211122122221221112212111211211222111121122221212211221122111221221112221111111111111111111111111111111", "positions_angstrom": [[7.805, 2.616, 10.141], [5.072, 6.774, 6.793], [5.939, 5.666, 9.95], [8.167, 4.303, 12.105], [1.001, 8.322, 12.266], [7.881, 7.636, 6.455], [1.552, 8.604, 6.798], [5.738, 8.238, 10.936], [4.359, 5.294, 9.999], [4.148, 9.952, 6.63], [8.05, 0.002, 11.985], [3.758, 6.403, 11.005], [2.979, 3.093, 6.7], [3.587, 2.15, 12.728], [3.766, 5.393, 8.522], [9.77, 1.144, 8.887], [4.413, 2.364, 6.931], [5.448, 8.821, 12.426], [8.202, 1.289, 9.291], [4.034, 3.846, 10.658], [1.189, 4.68, 8.282], [5.832, 3.13, 6.623], [1.751, 0.295, 12.423], [2.469, 7.542, 7.662], [9.342, 5.638, 5.734], [0.997, 6.758, 11.917], [3.33, 0.628, 12.179], [9.357, 4.074, 6.181], [6.7, 7.83, 8.647], [0.802, 9.751, 7.661], [1.115, 6.502, 10.293], [0.252, 5.694, 9.143], [4.373, 0.968, 6.083], [9.897, 6.681, 8.142], [2.63, 5.498, 6.2], [8.0, 6.787, 10.896], [3.447, 0.871, 9.084], [8.038, 1.549, 12.508], [0.63, 9.865, 10.231], [5.97, 2.939, 12.126], [10.085, 6.076, 12.362], [7.42, 2.819, 6.903], [1.883, 1.278, 8.901], [4.338, 4.793, 13.07], [0.444, 3.66, 6.093], [4.423, 2.023, 8.52], [1.805, 4.212, 6.825], [0.62, 0.262, 8.901], [6.913, 9.561, 12.715], [3.784, 10.035, 8.223], [9.432, 7.019, 6.602], [6.34, 7.835, 7.069], [4.326, 9.968, 12.736], [9.662, 4.893, 10.04], [6.613, 7.148, 10.112], [2.188, 6.256, 12.936], [8.34, 2.939, 5.495], [7.462, 1.465, 7.836], [4.776, 7.483, 13.181], [3.732, 0.62, 10.622], [4.452, 3.421, 12.184], [8.933, 5.511, 11.351], [3.799, 6.275, 12.627], [3.541, 6.37, 7.248], [8.438, 3.956, 7.579], [7.833, 0.057, 10.331], [2.795, 9.296, 5.925], [7.514, 2.871, 11.721], [5.598, 9.187, 6.505], [9.564, 10.027, 12.336], [0.24, 7.899, 6.058], [0.589, 9.8, 11.838], [7.829, 3.086, 24.487], [3.952, 4.824, 19.041], [2.336, 6.704, 22.335], [1.185, 5.037, 22.224], [7.828, 10.087, 24.488], [3.99, 1.332, 24.984], [1.211, 1.34, 22.736], [1.324, 6.581, 26.079], [7.872, 1.334, 26.444], [10.356, 6.583, 24.685], [10.356, 3.083, 24.687], [7.52, 3.042, 22.373], [2.619, 4.832, 26.455], [1.325, 3.081, 26.08], [3.767, 8.329, 22.842], [6.449, 5.062, 17.716], [1.363, 7.387, 20.483], [7.872, 4.833, 26.442], [6.579, 3.08, 26.074], [1.144, 8.356, 22.761], [9.242, 4.832, 24.972], [2.262, 3.158, 22.391], [4.957, 4.796, 21.125], [5.115, 8.384, 21.232], [0.178, 1.331, 26.5], [8.795, 10.12, 21.025], [5.243, 10.481, 15.875], [5.432, 1.33, 26.505], [0.878, 10.134, 20.895], [6.271, 10.098, 20.854], [1.325, 10.08, 26.08], [0.178, 4.833, 26.501], [2.578, 6.585, 24.498], [6.44, 4.78, 22.593], [10.075, 4.626, 20.895], [8.954, 4.712, 22.742], [2.818, 7.758, 19.112], [10.355, 10.081, 24.688], [2.021, 9.617, 18.433], [3.743, 1.261, 22.823], [5.103, 10.081, 24.692], [6.579, 6.58, 26.073], [2.619, 1.335, 26.456], [5.432, 8.33, 26.505], [4.903, 1.301, 21.098], [9.242, 1.332, 24.972], [4.729, 9.687, 16.984], [2.577, 3.086, 24.497], [7.83, 6.585, 24.487], [7.669, 6.523, 22.377], [6.196, 6.599, 20.976], [2.62, 8.334, 26.454], [3.991, 8.331, 24.982], [8.934, 8.422, 22.863], [10.233, 8.408, 21.242], [5.432, 4.831, 26.505], [7.871, 8.333, 26.442], [2.202, 4.305, 16.676], [2.336, 10.1, 22.416], [10.255, 1.319, 21.295], [0.178, 8.33, 26.502], [5.103, 3.081, 24.692], [8.855, 2.874, 20.854], [6.579, 10.08, 26.074], [9.243, 8.331, 24.971], [9.953, 8.733, 18.988], [6.541, 8.467, 22.7], [8.934, 1.276, 22.879], [5.103, 6.58, 24.69], [3.99, 4.831, 24.983], [2.577, 10.087, 24.498], [3.711, 4.931, 22.773], [3.718, 6.732, 20.795], [0.957, 4.94, 19.227], [7.574, 10.093, 22.421], [0.834, 2.974, 20.93], [7.607, 1.392, 19.113], [6.45, 7.802, 16.404], [9.262, 6.603, 21.091], [8.058, 4.559, 17.666], [7.223, 10.012, 17.881], [8.934, 5.349, 16.421], [6.452, 8.486, 17.93], [0.669, 6.062, 16.248], [8.814, 4.9, 19.202], [0.319, 10.057, 18.302], [4.528, 1.167, 17.143], [8.095, 2.866, 17.451], [7.539, 7.55, 18.812], [10.457, 10.093, 16.674], [4.91, 8.274, 19.021], [2.309, 6.68, 17.723], [10.204, 1.039, 19.008], [3.677, 3.052, 21.025], [6.456, 1.206, 22.604], [2.313, 2.717, 18.758], [4.856, 1.213, 18.909], [5.343, 2.502, 16.523], [6.13, 3.021, 20.798], [2.913, 1.319, 16.746], [3.693, 9.989, 20.891], [2.384, 4.351, 18.371]]}, "structure_after_r2SCAN": {"cell_angstrom": [10.5, 10.5, 32.0], "elements": "O O O O O O Si O Si Si Si O O O O O Si Si Si O O O O O O Si Si Si O O O Si O O O O Si O O O O Si O O O O Si Si O O Si Si O O Si O O O O O Si Si Si Si O O O Si O O O Si O O Hf O O Hf O Hf O O O Hf O Hf O O O O Hf O Hf Hf Hf Hf O O O O O O Hf O O O Hf O Hf O O O O Hf O O Hf Hf O O O Hf O O Hf O Hf O O O Hf Hf O O O Hf Hf O O O O Hf O O O O Tc O Na O O Tc O O Tc Na O Tc Tc O O O O O O O O O O O O O O Tc", "tags": "101110011011010001010010011000100001011110010000100011110011111001010101211122122221221112212111211211222111121122221212211221122111221221112221111111111111111111111111111111", "positions_angstrom": [[7.805, 2.618, 10.137], [5.072, 6.774, 6.793], [5.937, 5.661, 9.954], [8.195, 4.295, 12.11], [1.009, 8.33, 12.252], [7.881, 7.636, 6.455], [1.552, 8.604, 6.798], [5.749, 8.222, 10.94], [4.358, 5.29, 9.999], [4.148, 9.952, 6.63], [8.047, 0.004, 11.98], [3.751, 6.404, 11.0], [2.979, 3.093, 6.7], [3.601, 2.141, 12.723], [3.766, 5.393, 8.522], [9.77, 1.144, 8.887], [4.413, 2.364, 6.931], [5.452, 8.82, 12.426], [8.202, 1.289, 9.291], [4.021, 3.848, 10.658], [1.189, 4.68, 8.282], [5.832, 3.13, 6.623], [1.745, 0.309, 12.408], [2.469, 7.542, 7.662], [9.342, 5.638, 5.734], [1.001, 6.774, 11.893], [3.325, 0.628, 12.169], [9.357, 4.074, 6.181], [6.7, 7.83, 8.647], [0.802, 9.751, 7.661], [1.126, 6.51, 10.277], [0.252, 5.694, 9.143], [4.373, 0.968, 6.083], [9.897, 6.681, 8.142], [2.63, 5.498, 6.2], [8.011, 6.775, 10.887], [3.447, 0.871, 9.084], [8.025, 1.549, 12.5], [0.629, 9.861, 10.226], [5.973, 2.971, 12.106], [10.106, 6.078, 12.346], [7.42, 2.819, 6.903], [1.883, 1.278, 8.901], [4.315, 4.791, 13.064], [0.444, 3.66, 6.093], [4.423, 2.023, 8.52], [1.805, 4.212, 6.825], [0.62, 0.262, 8.901], [6.91, 9.566, 12.703], [3.784, 10.035, 8.223], [9.432, 7.019, 6.602], [6.34, 7.835, 7.069], [4.303, 9.942, 12.685], [9.675, 4.886, 10.04], [6.62, 7.14, 10.112], [2.193, 6.274, 12.936], [8.34, 2.939, 5.495], [7.462, 1.465, 7.836], [4.78, 7.48, 13.177], [3.739, 0.636, 10.616], [4.448, 3.419, 12.181], [8.945, 5.505, 11.35], [3.816, 6.28, 12.618], [3.541, 6.37, 7.248], [8.438, 3.956, 7.579], [7.831, 0.057, 10.325], [2.795, 9.296, 5.925], [7.517, 2.876, 11.718], [5.598, 9.187, 6.505], [9.564, 10.031, 12.325], [0.24, 7.899, 6.058], [0.587, 9.812, 11.833], [7.812, 2.739, 23.807], [4.129, 4.424, 18.391], [2.326, 6.373, 21.645], [1.179, 4.71, 21.517], [7.811, 9.74, 23.808], [3.973, 0.986, 24.304], [1.2, 1.005, 22.036], [1.308, 6.234, 25.399], [7.855, 0.988, 25.764], [10.34, 6.236, 24.005], [10.339, 2.736, 24.007], [7.54, 2.714, 21.674], [2.602, 4.485, 25.775], [1.308, 2.734, 25.4], [3.753, 7.98, 22.176], [7.151, 4.991, 16.24], [1.38, 7.085, 19.792], [7.855, 4.487, 25.762], [6.562, 2.734, 25.394], [1.126, 8.021, 22.078], [9.225, 4.486, 24.292], [2.242, 2.836, 21.704], [4.969, 4.457, 20.463], [5.143, 8.03, 20.617], [0.162, 0.985, 25.82], [8.846, 9.784, 20.369], [5.318, 10.136, 15.228], [5.416, 0.984, 25.825], [0.894, 9.8, 20.189], [6.274, 9.738, 20.23], [1.308, 9.734, 25.4], [0.161, 4.486, 25.821], [2.562, 6.238, 23.818], [6.444, 4.426, 21.918], [10.108, 4.303, 20.141], [8.963, 4.371, 22.041], [2.871, 7.516, 18.487], [10.338, 9.735, 24.008], [2.028, 9.333, 17.676], [3.737, 0.899, 22.146], [5.086, 9.735, 24.012], [6.562, 6.234, 25.393], [2.603, 0.988, 25.776], [5.415, 7.984, 25.825], [4.904, 0.958, 20.442], [9.225, 0.985, 24.292], [4.758, 9.388, 16.342], [2.56, 2.74, 23.817], [7.813, 6.239, 23.807], [7.701, 6.182, 21.694], [6.22, 6.258, 20.315], [2.603, 7.987, 25.774], [3.974, 7.985, 24.302], [8.932, 8.035, 22.169], [10.222, 8.078, 20.545], [5.415, 4.485, 25.825], [7.854, 7.986, 25.762], [2.442, 3.999, 16.007], [2.322, 9.758, 21.727], [10.26, 0.981, 20.584], [0.161, 7.984, 25.822], [5.086, 2.735, 24.012], [8.863, 2.576, 20.124], [6.562, 9.734, 25.394], [9.226, 7.985, 24.292], [9.978, 8.428, 18.266], [6.533, 8.126, 22.091], [8.926, 0.954, 22.179], [5.087, 6.234, 24.01], [3.973, 4.484, 24.304], [2.56, 9.741, 23.818], [3.696, 4.601, 22.1], [3.736, 6.4, 20.119], [1.112, 4.645, 18.557], [7.56, 9.784, 21.758], [0.846, 2.643, 20.226], [7.614, 1.656, 18.177], [6.619, 7.683, 15.838], [9.272, 6.251, 20.372], [8.668, 4.383, 16.625], [7.156, 9.937, 17.385], [9.874, 5.168, 15.705], [6.518, 8.34, 17.375], [1.466, 5.902, 15.22], [8.938, 4.57, 18.351], [0.323, 9.758, 17.586], [4.666, 0.879, 16.494], [8.673, 2.704, 16.327], [7.596, 7.438, 18.301], [10.428, 9.818, 15.966], [4.966, 8.003, 18.395], [2.572, 6.364, 17.11], [10.262, 0.749, 18.3], [3.686, 2.712, 20.381], [6.442, 0.886, 21.928], [2.385, 2.4, 18.08], [4.787, 0.883, 18.271], [5.668, 2.16, 16.03], [6.145, 2.674, 20.096], [3.115, 1.185, 15.956], [3.688, 9.623, 20.214], [2.536, 4.026, 17.705]]}, "run_times": ["melt and quench of 2 cells with the learned potential PET-MAD, 64 runs (174 atoms): 2,402 to 5,936 s each on 4 vCPUs (AMD EPYC, Intel Xeon).", "r²SCAN relaxation, 128 runs (174 atoms): 200 to 1,229 s each on 16 vCPUs (AMD EPYC, Intel Xeon).", "HSE06 single point, 3 runs (174 atoms): 1,116 to 1,695 s each on 16 vCPUs (Intel Xeon)."]}